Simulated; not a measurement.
{"formula": "GdNpCl6", "space_group": "C2", "property": "effective masses", "method": {"name": "r²SCAN+rVV10 without spin–orbit coupling or phonons, as the bare bands' conductivity masses, averaged over each edge's carriers at 300 K", "program": "The DFT code and BoltzTraP2 26.3.1"}, "notes": ["The layers lie in the ab plane.", "A carrier's mass is the harmonic mean over directions.", "The distance to the next band is the least at one k-point, among the states within 0.1 eV of the edge.", "The masses are averaged over magnetic domains.", "The moments are held in their order, which a real crystal may have lost at 300 K. Another order, even of nearly the same energy, can halve or double a heavy mass.", "Values are capped at 50 mₑ. A heavier mass is only rough, and the interpolation's noise can make it far too light.", "In reality an actinide's 5f bands are much changed by spin–orbit coupling and by correlation, which are left out, so the figures for any edge that is made of them are only a rough guide.", "The remaining notes are on the crystal's structure and ground state.", "A partly filled 5f shell has several states in r²SCAN, and a calculation can end in one that is up to 0.1 eV per atom above the lowest, with another gap and another ranking of the magnetic orders.", "The ground state's moments on neptunium are the spins alone, without the orbital moments that spin–orbit coupling brings. The real moments on neptunium, and their order, may be quite different, or they may vanish.", "r²SCAN puts the filled 5f levels of neptunium too high and the empty ones too low, so the real gap may be much wider than r²SCAN's, as it was by 1.5 to 2 eV in our tests of three dioxides.", "With spin–orbit coupling a gap in r²SCAN+rVV10 is usually too narrow, so it needn't be nearer the real one than the gap without.", "r²SCAN+rVV10 can choose the wrong magnetic order, or give one to a crystal that really has none."], "caution": "Some of these results are doubtful; see the notes after them.", "values": {"electron_mass_mₑ": "over 50", "electron_masses_by_direction_mₑ": {"along b": "over 50", "at 6° from the normal to the bc plane": "over 50", "at 6° from c": "over 50"}, "electron_mass_within_layers_mₑ": "over 50", "electron_density_of_states_mass_mₑ": 33, "effective_density_of_conduction_states_at_300_K_per_cm3": 4.8e+21, "distance_to_the_next_conduction_band_of_its_spin_eV": 0.05, "hole_mass_mₑ": "over 50", "hole_masses_by_direction_mₑ": {"along b": "over 50", "at 10° from the normal to the ab plane": "over 50", "at 10° from a": "over 50"}, "hole_mass_within_layers_mₑ": "over 50", "hole_density_of_states_mass_mₑ": 21, "effective_density_of_valence_states_at_300_K_per_cm3": 2.4e+21, "distance_to_the_next_valence_band_of_its_spin_eV": 0.11}, "structure": {"cell": {"a": 7.082, "b": 12.313, "c": 6.266, "beta": 112.21}, "sites": [["Gd", "2a", 0, 0, 0], ["Np", "2a", 0, 0.6693, 0], ["Cl", "4c", 0.2205, 0.8387, 0.2609], ["Cl", "4c", 0.2369, 0.0095, 0.7542], ["Cl", "4c", 0.2449, 0.6543, 0.7488]], "relaxed_in": "r²SCAN+rVV10", "starting_structure": "a calculated one from the Open Quantum Materials Database"}, "ground_state": {"method": "r²SCAN+rVV10", "program": "dft", "energy_above_hull_meV_per_atom": 106, "magnetic_order": "antiferromagnetic"}, "notes_on_the_results": {"notes": ["Electrons: 940 mₑ along b, 2000 at 6° from the normal to the bc plane and 6700 at 6° from c, with a harmonic mean of 1800. Within the layers the mass runs from 940 mₑ along b to 2100 along a, with a harmonic mean of 1300. Their density-of-states mass, with all bands and valleys, is 33.1 mₑ. At the edge's own wavevector, the next band of its spin lies 0.05 eV higher. Among the states within 0.1 eV of the edge, that vertical distance is no smaller.", "Holes: 74 mₑ along b, 83 at 10° from the normal to the ab plane and 3400 at 10° from a, with a harmonic mean of 120. Within the layers the mass runs from 74 mₑ along b to 1500 along a, with a harmonic mean of 140. Their density-of-states mass, with all bands and valleys, is 20.7 mₑ. At the edge's own wavevector, the next band of its spin lies 0.14 eV lower. Among the states within 0.1 eV of the edge, that vertical distance falls to about 0.11 eV.", "The gap of these bands, 1.66 eV, is well under HSE06's, 3.65, so their edges may be other states than the real ones, or have other shapes.", "The magnetic cell is twice as large as the crystal's primitive cell. That folds the bands, so the next band can be the same one, brought from another wavevector.", "The remaining notes are on the crystal's structure and ground state.", "In its magnetic order, a distortion strains the crystal by up to 2.1% and shifts atoms by up to 0.06 Å, which is averaged out in the structure that is given."], "on_the_method": {"known_error": "We have no test on magnets or on bands as narrow as its electrons' and holes', whose masses depend strongly on the functional, and whose real carriers often hop as small polarons."}}, "run_times": {"this_property": ["r²SCAN+rVV10 single point with band energies, 4 runs (16 atoms, 96 k-points, spin-polarised): from 22 min (bands at 320 k-points) to 31 min (bands at 28 k-points) on 16 vCPUs (Intel Xeon), summing to 1.8 h.", "BoltzTraP2, band interpolation and Boltzmann transport (16 atoms, 28 bands, 62 irreducible k-points): 5 s on 4 vCPUs (AMD EPYC).", "Together these used 28 vCPU-hours."]}}